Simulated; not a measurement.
{"material": "amorphous SiO₂/largely crystalline HfO₂ with an oxide layer of 75% Sn and 25% Al", "family": "dipole layers between amorphous silica and largely crystalline hafnia", "design": {"dopant": "Sn", "codopant": "Al", "share": 25}, "added_cations_1e14_per_cm2": {"Al": 1.81, "Sn": 5.44}, "method": "Learned potentials made this structure. NEP89 quenched the two films, and PET-MAD relaxed them, and then, with every mass set to 25 u, melted the middle of the stack at 5000 K, held it at 3200 K for 4.5 ps, cooled it to 1400 K in 9 ps and then to 100 K, and relaxed it. r²SCAN at 500 eV (PAW, Γ point, dipole correction) then relaxed it for up to 12 steps, towards 0.12 eV/Å. Atoms tagged 0 stayed where the potentials put them, and those tagged 2 moved as one body. The undoped stacks' and crystalline oxides' values were calculated beforehand in the DFT code, with the same PAW files. A threshold shift is the vacuum step of a blank, which is the same stack with a layer of HfO₂, less this stack's.", "check_against_measurements": "This method missed its check: for six elements, differences between mean shifts were 0.32 V off, where 0.25 was allowed and predicting no change gives 0.44. That supports a large change's direction, and not its size. The other quantities are unchecked. Measured with Al alone, in other stacks: +40 mV for each 10¹⁴/cm² (Suarez-Segovia et al., IEEE Electron Device Letters), and +0.12 V for 0.56 nm of its oxide (Zheng et al., IEEE Transactions on Electron Devices, 2022). No measured shift was compared for Sn.", "limits": "There is no silicon channel, gate metal or fixed charge, and the layer was put at the interface by hand. The potentials have no explicit long-range electrostatics. PET-MAD's energies favour large dipoles more than r²SCAN's do, so it probably exaggerates differences between layers. The slab's free faces can set its gap. The melt's height is fixed by an assumed volume for each oxide, which the added thickness mostly repeats.", "note": "This is one small glass. Its step scatters from glass to glass by 0.6 to 1.2 V, depending on the layer, so only the mean of many is a prediction. A state's shares are as the DFT code divides it among the atoms, and another division would give other shares.", "zero_of_the_shifts": "The blank only adds HfO₂ to HfO₂, which should shift nothing, yet its vacuum step lies 0.26 ± 0.05 V from that of the stack with no layer, for an unknown cause. So the zero of these shifts is unsure by about that much, and those from the blank were mostly more negative than the measured ones.", "threshold_shift_of_all_cells_V": {"mean": 0.015, "standard_error": 0.067, "cells": 117, "mean_from_the_stack_with_no_layer": 0.282}, "r2SCAN": {"vacuum_step_hafnia_less_silica_eV": -1.248, "slab_gap_eV": 2.921, "highest_filled_state_shares": {"O": 0.95, "Si": 0.0, "Hf": 0.05, "Al": 0.0, "Sn": 0.0}, "lowest_empty_state_shares": {"O": 0.59, "Si": 0.04, "Hf": 0.03, "Al": 0.01, "Sn": 0.32}, "threshold_shift_V": -0.253, "largest_force_left_eV_per_angstrom": 0.058, "dopants": {"Al": {"effective_coordination_number": 4.32, "oxygen_bond_angstrom": 1.79, "share_of_its_oxygens_on_Si": 0.11, "share_of_its_oxygens_on_Hf": 0.67}, "Sn": {"effective_coordination_number": 4.8, "oxygen_bond_angstrom": 2.01, "share_of_its_oxygens_on_Si": 0.67, "share_of_its_oxygens_on_Hf": 0.33}}, "Si_O_Si_bridges": 39, "oxygens_on_one_Si": 20, "O_O_bonds": 0}, "structure_from_the_learned_potentials": {"cell_angstrom": [10.5, 10.5, 29.0], "elements": "O Si O O O O Si O O O Si O O O Si O O Si O Si O Si O O O Si O Si Si O Si Si O O O O Si O O O O O Si O O O O O Si Si Si Si O O O O O O O O Si O O Si Si Si O O Si O Si O O Hf O Hf Hf Hf Hf O Hf O Hf Hf O O Hf O Hf O Hf O Hf O O Hf O O O Hf O Hf O O O O O O O O O O Hf O O O O O O O O O O O Hf Hf Hf O Hf O O Hf O O O O Hf O Hf O Hf O O O O O O Al Sn Al Sn Sn O Sn O O O O Sn Sn O O O O O O O", "tags": "01010000100110100100010101110100001000111101111011010101101111101001001111221122122112121211222211111221222112212122211112221221111212111222212111111111111111111111111", "positions_angstrom": [[2.121, 7.28, 5.172], [6.342, 8.767, 9.881], [10.264, 1.556, 7.907], [3.849, 0.308, 12.544], [2.691, 8.242, 7.662], [8.355, 8.876, 6.727], [4.831, 10.38, 6.056], [0.05, 10.174, 5.946], [5.733, 3.034, 14.728], [6.27, 8.581, 8.294], [0.687, 0.964, 6.683], [1.837, 9.037, 13.329], [1.601, 2.531, 9.745], [10.127, 7.461, 5.543], [1.924, 7.608, 14.176], [0.096, 8.623, 7.959], [5.405, 4.219, 6.322], [5.3, 5.867, 10.14], [1.073, 3.748, 7.512], [0.381, 2.865, 8.666], [3.674, 9.359, 5.477], [7.109, 5.322, 12.304], [3.021, 3.514, 5.649], [8.188, 7.633, 14.577], [0.8, 4.905, 5.188], [4.153, 3.26, 14.464], [8.189, 1.019, 11.33], [2.366, 3.3, 16.638], [0.868, 6.426, 5.756], [2.299, 4.436, 17.918], [1.425, 3.586, 5.937], [3.498, 0.993, 8.278], [4.831, 1.484, 5.582], [4.603, 10.494, 7.648], [8.47, 9.265, 12.693], [6.742, 6.724, 6.565], [9.913, 8.779, 6.497], [4.023, 2.496, 7.88], [3.462, 0.79, 9.87], [1.673, 4.6, 11.556], [7.521, 5.647, 16.597], [6.038, 5.67, 13.496], [6.857, 8.356, 6.809], [3.894, 5.692, 10.947], [2.513, 6.436, 13.214], [10.055, 3.648, 9.891], [5.834, 7.35, 10.455], [1.055, 6.288, 7.374], [3.016, 5.212, 12.223], [8.744, 9.991, 11.242], [1.317, 7.613, 8.264], [8.856, 7.712, 13.029], [0.813, 2.128, 5.534], [8.036, 6.637, 12.149], [2.126, 0.716, 7.426], [2.959, 8.939, 10.862], [3.503, 4.088, 15.761], [6.137, 9.443, 5.813], [6.359, 4.915, 10.931], [1.207, 7.251, 9.825], [3.906, 10.228, 11.029], [0.344, 2.507, 12.205], [8.804, 2.114, 14.376], [5.452, 5.758, 6.935], [4.374, 8.386, 16.235], [3.242, 7.932, 6.144], [4.287, 6.706, 6.328], [5.445, 9.875, 10.618], [4.372, 2.923, 6.337], [5.309, 5.519, 8.542], [0.875, 3.362, 10.943], [8.041, 4.088, 12.716], [0.767, 9.74, 20.283], [7.944, 5.775, 18.54], [2.58, 3.339, 21.807], [4.33, 4.753, 22.293], [4.459, 5.501, 18.237], [9.68, 3.175, 19.687], [4.329, 10.0, 22.306], [6.084, 5.865, 22.012], [6.213, 8.558, 19.458], [9.578, 3.335, 21.811], [0.829, 4.75, 22.293], [2.486, 8.459, 19.622], [2.19, 10.221, 18.378], [2.579, 0.613, 22.01], [9.597, 8.359, 19.749], [4.328, 8.626, 23.778], [0.508, 8.927, 16.51], [7.826, 3.378, 23.765], [4.093, 0.4, 18.145], [5.881, 4.016, 18.161], [9.58, 2.084, 23.395], [2.579, 8.587, 21.823], [4.326, 3.381, 23.764], [0.831, 9.999, 22.306], [3.794, 4.104, 13.115], [7.872, 4.474, 20.136], [10.33, 9.966, 10.942], [0.859, 5.956, 18.621], [3.062, 8.135, 15.25], [7.832, 4.751, 22.296], [0.829, 6.185, 23.824], [7.842, 9.824, 20.07], [4.33, 0.942, 23.823], [6.077, 3.341, 21.809], [6.077, 8.588, 21.823], [0.957, 1.957, 19.943], [10.042, 1.601, 18.039], [0.83, 0.941, 23.824], [0.832, 3.379, 23.763], [0.924, 4.509, 20.176], [2.58, 7.332, 23.402], [4.144, 1.789, 19.817], [7.835, 6.185, 23.826], [9.579, 0.608, 22.015], [6.082, 0.613, 22.012], [2.967, 2.114, 17.589], [9.338, 10.051, 15.764], [7.222, 9.239, 17.558], [4.353, 9.547, 20.079], [9.581, 5.863, 22.008], [9.578, 8.584, 21.821], [4.33, 6.186, 23.822], [6.003, 2.809, 19.688], [7.828, 9.998, 22.308], [6.08, 2.089, 23.393], [1.553, 7.807, 17.78], [2.62, 3.121, 19.726], [7.983, 2.01, 19.704], [4.629, 6.583, 16.446], [2.58, 2.089, 23.392], [5.928, 6.65, 18.855], [2.578, 5.865, 22.008], [4.281, 4.36, 20.111], [6.606, 0.392, 14.644], [8.062, 0.547, 18.29], [7.83, 0.94, 23.828], [9.581, 7.331, 23.402], [0.83, 8.626, 23.778], [6.082, 7.334, 23.404], [1.246, 0.125, 15.611], [7.825, 8.625, 23.779], [5.76, 8.314, 15.262], [4.516, 8.746, 17.861], [10.411, 7.471, 12.624], [4.094, 10.155, 16.029], [0.687, 0.47, 18.985], [10.05, 1.565, 15.939], [7.071, 1.976, 15.134], [2.985, 0.052, 14.334], [1.106, 8.518, 11.34], [9.613, 7.024, 18.128], [6.37, 6.36, 15.27], [0.648, 7.461, 15.164], [0.905, 3.054, 15.996], [7.882, 7.329, 19.933], [3.112, 6.59, 19.251], [8.926, 2.418, 12.429], [7.478, 9.394, 15.466], [9.934, 9.726, 18.232], [7.981, 1.805, 16.652], [0.752, 7.216, 20.165], [7.894, 9.148, 10.165], [3.185, 1.977, 14.599], [6.031, 1.006, 18.417], [9.726, 4.571, 18.283]]}, "structure_after_r2SCAN": {"cell_angstrom": [10.5, 10.5, 29.0], "elements": "O Si O O O O Si O O O Si O O O Si O O Si O Si O Si O O O Si O Si Si O Si Si O O O O Si O O O O O Si O O O O O Si Si Si Si O O O O O O O O Si O O Si Si Si O O Si O Si O O Hf O Hf Hf Hf Hf O Hf O Hf Hf O O Hf O Hf O Hf O Hf O O Hf O O O Hf O Hf O O O O O O O O O O Hf O O O O O O O O O O O Hf Hf Hf O Hf O O Hf O O O O Hf O Hf O Hf O O O O O O Al Sn Al Sn Sn O Sn O O O O Sn Sn O O O O O O O", "tags": "01010000100110100100010101110100001000111101111011010101101111101001001111221122122112121211222211111221222112212122211112221221111212111222212111111111111111111111111", "positions_angstrom": [[2.121, 7.28, 5.172], [6.458, 8.654, 9.879], [10.264, 1.556, 7.907], [3.942, 0.265, 12.485], [2.691, 8.242, 7.662], [8.355, 8.876, 6.727], [4.831, 10.38, 6.056], [0.05, 10.174, 5.946], [6.109, 2.631, 14.545], [6.27, 8.581, 8.294], [0.687, 0.964, 6.683], [2.288, 8.616, 13.232], [1.69, 2.418, 9.599], [10.127, 7.461, 5.543], [2.2, 7.208, 14.112], [0.096, 8.623, 7.959], [5.405, 4.219, 6.322], [5.492, 5.743, 10.123], [1.073, 3.748, 7.512], [0.381, 2.865, 8.666], [3.674, 9.359, 5.477], [7.414, 5.009, 12.05], [3.021, 3.514, 5.649], [8.513, 7.146, 14.387], [0.8, 4.905, 5.188], [4.551, 2.932, 14.423], [8.335, 0.714, 11.319], [2.752, 2.597, 16.334], [0.868, 6.426, 5.756], [2.559, 3.729, 17.68], [1.425, 3.586, 5.937], [3.498, 0.993, 8.278], [4.831, 1.484, 5.582], [4.603, 10.494, 7.648], [8.688, 8.878, 12.62], [6.742, 6.724, 6.565], [9.913, 8.779, 6.497], [4.023, 2.496, 7.88], [3.602, 0.799, 9.876], [1.954, 4.312, 11.545], [7.831, 4.953, 16.23], [6.333, 5.333, 13.223], [6.857, 8.356, 6.809], [4.172, 5.43, 11.006], [2.834, 6.01, 13.262], [10.178, 3.539, 10.012], [5.973, 7.237, 10.482], [1.055, 6.288, 7.374], [3.312, 4.854, 12.228], [8.918, 9.705, 11.208], [1.317, 7.613, 8.264], [9.166, 7.321, 12.858], [0.813, 2.128, 5.534], [8.404, 6.278, 11.904], [2.126, 0.716, 7.426], [3.145, 8.899, 10.72], [3.986, 3.682, 15.81], [6.137, 9.443, 5.813], [6.651, 4.737, 10.658], [1.301, 7.169, 9.796], [4.072, 10.186, 10.96], [0.632, 2.182, 12.126], [9.112, 1.753, 14.221], [5.452, 5.758, 6.935], [4.729, 7.859, 15.961], [3.242, 7.932, 6.144], [4.287, 6.706, 6.328], [5.618, 9.805, 10.628], [4.372, 2.923, 6.337], [5.309, 5.519, 8.542], [1.095, 3.14, 10.916], [8.279, 3.743, 12.488], [1.056, 8.958, 19.986], [8.118, 4.974, 18.236], [2.848, 2.552, 21.509], [4.598, 3.966, 21.995], [4.719, 4.767, 17.806], [9.96, 2.389, 19.409], [4.598, 9.213, 22.008], [6.352, 5.078, 21.715], [6.467, 7.789, 19.195], [9.847, 2.548, 21.513], [1.098, 3.964, 21.995], [2.726, 7.651, 19.336], [2.388, 9.45, 17.936], [2.848, -0.174, 21.712], [9.837, 7.546, 19.466], [4.597, 7.839, 23.48], [0.964, 8.47, 16.4], [8.094, 2.591, 23.468], [4.404, -0.274, 17.978], [6.269, 3.374, 17.869], [9.849, 1.297, 23.097], [2.847, 7.8, 21.525], [4.594, 2.594, 23.466], [1.099, 9.212, 22.008], [4.061, 3.691, 13.083], [8.099, 3.673, 19.85], [10.513, 9.771, 10.963], [1.036, 5.157, 18.316], [3.203, 7.668, 15.332], [8.1, 3.964, 21.998], [1.098, 5.398, 23.526], [8.086, 9.042, 19.742], [4.599, 0.155, 23.525], [6.345, 2.554, 21.511], [6.346, 7.801, 21.525], [1.279, 1.189, 19.7], [10.361, 0.865, 17.81], [1.099, 0.154, 23.527], [1.101, 2.592, 23.466], [1.17, 3.736, 19.879], [2.848, 6.545, 23.104], [4.45, 1.066, 19.588], [8.104, 5.398, 23.528], [9.848, -0.179, 21.717], [6.35, -0.174, 21.714], [3.271, 1.449, 17.395], [9.669, 9.594, 15.595], [7.536, 8.583, 17.179], [4.58, 8.827, 19.796], [9.849, 5.076, 21.71], [9.846, 7.797, 21.524], [4.598, 5.399, 23.524], [6.328, 2.119, 19.393], [8.097, 9.211, 22.01], [6.348, 1.302, 23.096], [1.734, 7.01, 17.548], [2.908, 2.415, 19.428], [8.273, 1.215, 19.457], [4.997, 6.093, 16.098], [2.849, 1.302, 23.094], [6.202, 5.95, 18.424], [2.847, 5.078, 21.71], [4.58, 3.631, 19.755], [6.932, -0.002, 14.42], [8.359, -0.183, 17.983], [8.098, 0.153, 23.53], [9.85, 6.544, 23.104], [1.098, 7.839, 23.48], [6.35, 6.547, 23.106], [1.542, -0.257, 15.35], [8.094, 7.838, 23.482], [6.042, 7.861, 14.888], [4.91, 8.178, 17.569], [10.726, 7.196, 12.486], [4.459, 9.666, 15.775], [0.98, -0.271, 18.759], [10.344, 1.085, 15.746], [7.415, 1.55, 14.993], [3.264, -0.255, 14.262], [1.367, 8.379, 11.325], [9.802, 6.193, 17.913], [6.757, 5.928, 15.017], [0.847, 7.097, 14.97], [1.218, 2.536, 15.784], [8.095, 6.537, 19.664], [3.534, 5.918, 18.93], [9.207, 2.108, 12.296], [7.796, 8.949, 15.149], [10.192, 8.971, 17.998], [8.312, 1.298, 16.486], [1.023, 6.408, 19.886], [8.044, 8.92, 10.113], [3.492, 1.702, 14.778], [6.321, 0.357, 18.079], [9.938, 3.748, 17.981]]}, "run_times": ["melt and quench of 2 cells with the learned potential PET-MAD, 64 runs (167 atoms): 3,048 to 6,376 s each on 4 vCPUs (AMD EPYC, Intel Xeon).", "r²SCAN relaxation, 128 runs (167 atoms): 121 to 1,069 s each on 16 vCPUs (AMD EPYC, Intel Xeon).", "HSE06 single point, 2 runs (167 atoms): 649 to 962 s each on 16 vCPUs (Intel Xeon)."]}